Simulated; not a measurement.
{"film": "amorphous In–Ga–Zn oxide (In:Ga:Zn = 3:1:2)", "defect": "one added H", "series": "Added H atoms in amorphous In–Ga–Zn oxide (In:Ga:Zn = 3:1:2), from site to site", "method": "Plane-wave PAW DFT in our DFT code, at the one k-point (¼, ¼, ¼) and at the film's own fixed lattice. r²SCAN found the structures, with the middle of a smooth cutoff at 330 eV in the searches and then at 540 eV. HSE06, DD-PBE0 and HISS are single points at those structures, at 510 eV. DD-PBE0 has 1/ε∞ = 0.26 of exact exchange, by the film's calculated ε∞, and HISS is a double range-separated hybrid. An even number of electrons was relaxed without spin, and then tested for a lower magnetic state in r²SCAN, but in the hybrids only at saddles with a narrow gap. \"HSE06, relaxed\" is no single point, but has each structure converged again in HSE06. At each charge DFT relaxed starting structures about the site, and for a full shell that stayed there a learned potential proposed more. The lowest form at the site was taken, which needn't be the lowest in the cell. Where hops were searched, it then settled, step by step, into any lower minimum that it reaches with its electrons kept, either over less than 0.2 eV or, if that minimum is no hop away, by a way no higher than its lowest hop. Values are for the settled form unless they say otherwise. H was searched throughout one sphere, of radius 3.5 Å about an O, so its forms lie at different places. At +1 it's a hydroxyl. At −1 it was searched as H⁻ on metal, and separately as a hydroxyl beside two electrons that metals trap within 4.2 Å of the H, and a level takes the lower of those in each method unless it says otherwise. That second search mostly began by drawing two metals together as the O between them made way. It had no learned potential, hops or settling, so how fast its form arises is unknown, and charge 0 wasn't started from it. A hop moves an O or H by over 1.5 Å to another site, or changes what an H is bonded to. It keeps any trapped electrons at every minimum and saddle on its way, and in r²SCAN has a barrier back of at least 0.15 eV. Its barrier is r²SCAN's highest saddle over the start, with no zero-point energy or correction for images. Where it has several, those within 0.1 eV of that one were tested too, and some lower ones, as where its prefactor is large. Its rate adds the waiting time over any of them that lengthens the wait by a quarter or more in some method. An untested one may still be the slowest. A rate is along that one way, and counts no time in any minimum but the start. A hop's end may fall further. A single hop may be undone, so these aren't the activation energies of diffusion. Climbing-image nudged elastic bands (NEBs) ran towards the likeliest neighbouring minima. A saddle was sought at each hump, and any that converged was relaxed down both sides, until saddles, or NEBs with no hump, joined the two ends, or a few rounds had run. The lowest hops found are given, with each sort of end in turn. Rates are from harmonic transition-state theory with quantum modes and no thermal expansion, times Skodje and Truhlar's tunnelling factor for a parabolic barrier. A prefactor is one saddle's rate divided by exp(−barrier/kT), so it includes the zero-point energy, which the barrier leaves out. Every method's rate has r²SCAN's prefactor, in which any other mode within 15 cm⁻¹ of zero counts as 15. The modes are the whole cell's, at the lower cutoff. Structures and charges are r²SCAN's. In, Ga and Zn count as bonded to O within 2.65, 2.35 and 2.5 Å, and to H within 2.45, 2.2 and 2.25. A bond to O is broken or made if it passes that by 0.15 Å on both sides. Coordinates are in Å from the O, the vacant site, the H or the middle of two H.", "film's_making": "The film is modelled by 7 cubic, periodic and stoichiometric cells of 168 atoms, with no surface and no hydrogen of their own. A learned potential cooled each from a melt, at 10 K/ps from 1,900 to 700 K, at no pressure. 1 more of this film's cells was dropped for beginning to crystallise. r²SCAN relaxed the cells to zero pressure, though a cube keeps a shear stress of about 1 GPa, and aged them: it put a vacancy (neutral, and +2) or a proton at each O, or a hydride beside each metal atom, relaxed, undid that and relaxed again, and kept any form that was over 0.04 eV lower with no O–O or metal–metal bond. A wider search can still find lower ones. A sputtered or ALD film isn't made so, and its structure may differ.", "known_errors": "At 34 sites r²SCAN's search was repeated with twice the effort and another seed. Of their 50 lowest barriers, 37 stayed within 0.05 eV. The rest moved by a median of 24%, and three several-fold, mostly as the defect began in another form. At the full cutoff and with opposite finite differences, 12 hops' r²SCAN prefactors moved by 0.08 of a decade (root mean square; 20%), but the harmonic approximation itself wasn't tested. Converged again in cells eight times as large, in r²SCAN at the lower cutoff, 61 barriers moved by 0.10 eV (root mean square; 12% of their mean), and most where the defect rearranges the film widely. Nine more had saddles whose filled level lay over r²SCAN's conduction edge or within 0.3 eV of it, and at least four of those ionised. Even with their electrons kept at the defect, the nine fell by 25% on average (17% in HSE06 at those structures), and two by over 75%. At the same structures, 31 r²SCAN barriers differed in VASP by 0.05 eV (root mean square; 6%). Against the RPA at the same structures, 36 barriers of defects with H were on average 12% lower in r²SCAN, and 7 to 8% in HSE06 and DD-PBE0, while HISS's scattered by 12%. For 24 of bare vacancies, the root mean square difference was 5% in HSE06 and DD-PBE0, 10% in r²SCAN and 14% in HISS. ", "lab_check": "We found no measurement of single hops in a film, or of H⁻'s, so only H⁺'s long-range diffusion was tested. For H⁺ in crystalline In₂O₃, HSE06's diffusivity at 450 °C was 6 times the measured one, within our bar of 30 times, but its activation energy was 44% (0.21 eV) too high, which misses our bar of 25%. In amorphous InGaZnO₄, HSE06's diffusivity (a geometric mean of eight cells) was off from four measured ones by a factor of 12 (from the logarithms' root mean square), within the bar of 30, being about 12 times too low at 100 °C and 19 times too high at 400. Its activation energy was 54% (0.44 eV) over the slope through those four, which misses the bar of 25%, and the other methods' were 46 to 68% over. The search was widened after the first comparison, in which HSE06 had a factor of 14 and 61%. The four are from one study, by way of a later paper's figure, of films rich in H whose ratio we took to be 1:1:1, and don't lie on one line: deuterium's slope up to 200 °C is 0.89 eV, and H's from 300 °C is 1.29. In crystalline ZnO, where we set no bar as measured slopes disagree, HSE06's diffusivity at 300 °C was about 85 times two measured ones, which traps may lower. Models of films' anneals and transistors' drift that were built on like calculations have missed their tests against measurements.", "cell": {"atoms": "In36 Ga12 Zn24 O96", "side_Å": 12.89, "film's_density_g/cm³": 6.19}, "site": "cell 7, site 147, an O that was chosen at random, apart from its cell's others", "charges": [{"charge": "+1", "start": {"hydrogen_is": "a hydroxyl", "hydrogen": [{"nearest_O_Å": 0.979, "next_O_Å": 2.03, "between_those_O_Å": 2.92, "nearest_O's_metals": "In at 2.25 Å (5 O), In at 2.27 Å (5 O), In at 2.51 Å (7 O)", "Bader_charge_e": 0.58}]}, "search": "15 relaxations at neighbouring places, 30 NEBs and 33 saddles, after pooling with another search in this cell", "hops": [{"hop": "the proton moves to another O", "saddles_on_the_way": 1, "H_moves_Å": [1.07], "film's_change": {"furthest_move": "O by 0.81 Å", "move_over_0.5_Å": "2 O and 1 Ga", "bonds_broken": "1 In–O and 1 Ga–O", "bonds_made": "1 In–O and 1 Zn–O"}, "saddle": {"its_unstable_mode_moves_most": "H", "hydrogen": [{"nearest_O_Å": 1.184, "next_O_Å": 1.31, "between_those_O_Å": 2.49, "nearest_O's_metals": "In at 2.21 Å (6 O), In at 2.23 Å (5 O), In at 2.30 Å (6 O)", "Bader_charge_e": 0.61}], "atoms_within_3.5_Å_of_the_moving_H_xyz": "H 0.00 0.00 0.00; O 0.99 -0.33 -0.56; O -1.04 0.52 0.62; O -0.97 -2.13 1.18; Ga -2.34 -0.93 0.73; In 0.74 1.00 -2.31; In -0.25 2.56 0.84; Zn 0.47 -1.52 2.26; O -0.70 2.28 -1.43; In 2.69 0.08 0.93; O -0.78 -0.72 -2.65; In 0.63 -2.04 -1.95; O 1.84 2.20 0.51; Zn -2.38 1.60 -0.80; O 1.60 0.12 2.71; O 1.97 -2.40 1.22; O -3.31 -0.13 -0.81", "imaginary_wavenumber_cm⁻¹": 882}, "end": {"hydrogen_is": "a hydroxyl", "hydrogen": [{"nearest_O_Å": 0.981, "next_O_Å": 2.02, "between_those_O_Å": 2.98, "nearest_O's_metals": "Ga at 2.04 Å (5 O), In at 2.27 Å (6 O), Zn at 2.38 Å (4 O)", "Bader_charge_e": 0.58}]}, "end_over_the_start_eV": {"r²SCAN": 0.02, "HSE06": -0.01, "DD-PBE0": -0.01, "HISS": -0.03, "HSE06, relaxed": 0.05}, "barrier_eV": {"r²SCAN": 0.38, "HSE06": 0.41, "DD-PBE0": 0.42, "HISS": 0.48, "HSE06, relaxed": 0.47}, "barrier's_range_across_methods": {"eV": 0.09, "percent_of_their_mean": 22}, "zero-point_change_eV": -0.13, "rates": {"100 °C": {"prefactor_THz": 110.0, "log10_of_the_rate_per_second": {"r²SCAN": 8.9, "HSE06": 8.5, "DD-PBE0": 8.4, "HISS": 7.6, "HSE06, relaxed": 7.7}, "range_in_decades": 1.3, "H's_rate_over_D's": 4.6}, "250 °C": {"prefactor_THz": 30.0, "log10_of_the_rate_per_second": {"r²SCAN": 9.8, "HSE06": 9.5, "DD-PBE0": 9.4, "HISS": 8.9, "HSE06, relaxed": 9.0}, "range_in_decades": 0.9, "H's_rate_over_D's": 3.0}, "400 °C": {"prefactor_THz": 16.0, "log10_of_the_rate_per_second": {"r²SCAN": 10.3, "HSE06": 10.1, "DD-PBE0": 10.1, "HISS": 9.6, "HSE06, relaxed": 9.7}, "range_in_decades": 0.7, "H's_rate_over_D's": 2.4}}}, {"hop": "the proton moves to another O", "saddles_on_the_way": 2, "H_moves_Å": [4.47], "film's_change": {"furthest_move": "In by 0.36 Å", "bonds_broken": "1 In–O and 1 Zn–O", "bonds_made": "1 Zn–O"}, "saddle": {"its_unstable_mode_moves_most": "H", "hydrogen": [{"nearest_O_Å": 1.188, "next_O_Å": 1.27, "between_those_O_Å": 2.45, "nearest_O's_metals": "Zn at 2.09 Å (5 O), In at 2.09 Å (5 O), In at 2.27 Å (6 O)", "Bader_charge_e": 0.58}], "atoms_within_3.5_Å_of_the_moving_H_xyz": "H 0.00 0.00 0.00; O 0.82 0.68 -0.53; O -0.94 -0.68 0.51; Zn 1.39 -1.33 -0.62; In -2.11 0.51 -0.86; O -0.17 -1.74 -1.85; O 1.89 -1.21 1.23; In 0.45 2.54 0.35; In 0.46 -0.59 2.51; O -0.60 1.65 1.99; In -1.61 -2.55 -0.50; O -1.04 2.95 -1.06; In 2.51 1.19 -1.96", "imaginary_wavenumber_cm⁻¹": 899}, "end": {"hydrogen_is": "a hydroxyl", "hydrogen": [{"nearest_O_Å": 0.98, "next_O_Å": 1.95, "between_those_O_Å": 2.72, "nearest_O's_metals": "Zn at 2.07 Å (5 O), In at 2.17 Å (5 O), In at 2.27 Å (6 O)", "Bader_charge_e": 0.59}]}, "end_over_the_start_eV": {"r²SCAN": 0.56, "HSE06": 0.5, "DD-PBE0": 0.5, "HISS": 0.5, "HSE06, relaxed": 0.53}, "barrier_eV": {"r²SCAN": 1.07, "HSE06": 1.05, "DD-PBE0": 1.06, "HISS": 1.07, "HSE06, relaxed": 1.06}, "barrier's_range_across_methods": {"eV": 0.02, "percent_of_their_mean": 2}, "zero-point_change_eV": -0.11, "other_saddles_that_slow_it": [{"over_r²SCAN's_highest_eV": {"r²SCAN": -0.09, "HSE06": -0.13, "DD-PBE0": -0.14, "HISS": -0.2}, "imaginary_wavenumber_cm⁻¹": 269, "zero-point_change_eV": 0.0, "prefactor_THz": {"100 °C": 1.7, "250 °C": 1.8, "400 °C": 1.8}}], "rates": {"100 °C": {"prefactor_THz": 130.0, "log10_of_the_rate_per_second": {"r²SCAN": -1.1, "HSE06": -0.4, "DD-PBE0": -0.5, "HISS": -0.4, "HSE06, relaxed": -0.5}, "range_in_decades": 0.6, "H's_rate_over_D's": 1.7}, "250 °C": {"prefactor_THz": 52.0, "log10_of_the_rate_per_second": {"r²SCAN": 2.7, "HSE06": 3.2, "DD-PBE0": 3.2, "HISS": 3.3, "HSE06, relaxed": 3.1}, "range_in_decades": 0.5, "H's_rate_over_D's": 1.6}, "400 °C": {"prefactor_THz": 31.0, "log10_of_the_rate_per_second": {"r²SCAN": 4.8, "HSE06": 5.2, "DD-PBE0": 5.2, "HISS": 5.3, "HSE06, relaxed": 5.1}, "range_in_decades": 0.5, "H's_rate_over_D's": 1.5}}, "notes": ["Its rates, and H's over D's (in r²SCAN), count the other saddle given too, while the barrier and the prefactor beside them are those of r²SCAN's highest alone. A height over it is from single points at both saddles, as the search left them, with spin tested only at a narrow gap. Relaxed HSE06 takes HSE06's."]}, {"hop": "the proton moves to another O", "saddles_on_the_way": 4, "H_moves_Å": [4.57], "film's_change": {"furthest_move": "O by 0.35 Å", "bonds_broken": "2 Zn–O", "bonds_made": "1 Zn–O"}, "saddle": {"its_unstable_mode_moves_most": "H", "hydrogen": [{"nearest_O_Å": 1.237, "next_O_Å": 1.26, "between_those_O_Å": 2.5, "nearest_O's_metals": "Zn at 2.01 Å (4 O), In at 2.13 Å (5 O), In at 2.21 Å (6 O)", "Bader_charge_e": 0.6}], "atoms_within_3.5_Å_of_the_moving_H_xyz": "H 0.00 0.00 0.00; O 0.54 0.67 -0.89; O -0.48 -0.72 0.93; Zn -0.54 2.34 -0.61; O 1.86 -1.54 -0.80; O 1.55 1.11 1.76; In 0.47 -0.80 -2.43; In 0.20 -2.60 0.09; In 2.65 0.37 -0.27; O -1.11 -1.83 -1.65; In -0.52 0.86 2.52; O -1.13 2.41 1.28; O -1.84 1.79 -1.88; In -2.48 -1.51 1.29; In -2.59 -0.21 -2.26", "imaginary_wavenumber_cm⁻¹": 1094}, "end": {"hydrogen_is": "a hydroxyl", "hydrogen": [{"nearest_O_Å": 0.968, "next_O_Å": 2.43, "between_those_O_Å": 2.84, "nearest_O's_metals": "In at 2.19 Å (6 O), In at 2.22 Å (6 O), In at 2.30 Å (6 O)", "Bader_charge_e": 0.56}]}, "end_over_the_start_eV": {"r²SCAN": 0.49, "HSE06": 0.5, "DD-PBE0": 0.51, "HISS": 0.55, "HSE06, relaxed": 0.51}, "barrier_eV": {"r²SCAN": 1.08, "HSE06": 1.1, "DD-PBE0": 1.11, "HISS": 1.2, "HSE06, relaxed": 1.12}, "barrier's_range_across_methods": {"eV": 0.12, "percent_of_their_mean": 11}, "zero-point_change_eV": -0.13, "rates": {"100 °C": {"prefactor_THz": 1300.0, "log10_of_the_rate_per_second": {"r²SCAN": 0.5, "HSE06": 0.3, "DD-PBE0": 0.1, "HISS": -1.1, "HSE06, relaxed": 0.0}, "range_in_decades": 1.6, "H's_rate_over_D's": 5.4}, "250 °C": {"prefactor_THz": 330.0, "log10_of_the_rate_per_second": {"r²SCAN": 4.1, "HSE06": 3.9, "DD-PBE0": 3.8, "HISS": 2.9, "HSE06, relaxed": 3.7}, "range_in_decades": 1.2, "H's_rate_over_D's": 3.3}, "400 °C": {"prefactor_THz": 170.0, "log10_of_the_rate_per_second": {"r²SCAN": 6.1, "HSE06": 6.0, "DD-PBE0": 5.9, "HISS": 5.2, "HSE06, relaxed": 5.8}, "range_in_decades": 0.9, "H's_rate_over_D's": 2.5}}}, {"hop": "the proton moves to another O", "saddles_on_the_way": 2, "H_moves_Å": [2.25], "film's_change": {"furthest_move": "In by 0.39 Å", "bonds_broken": "2 In–O"}, "saddle": {"its_unstable_mode_moves_most": "H", "hydrogen": [{"nearest_O_Å": 1.245, "next_O_Å": 1.26, "between_those_O_Å": 2.5, "nearest_O's_metals": "Ga at 1.88 Å (5 O), Zn at 2.01 Å (4 O), In at 2.41 Å (6 O)", "Bader_charge_e": 0.6}], "atoms_within_3.5_Å_of_the_moving_H_xyz": "H 0.00 0.00 0.00; O -0.15 -0.45 1.15; O 0.07 0.35 -1.21; Ga -1.78 0.46 1.38; In 1.72 -1.00 -1.23; O 2.51 0.63 -0.07; Zn -1.83 0.25 -1.83; O 0.63 -2.60 -0.45; O -2.57 1.15 -0.24; Zn 1.18 -0.24 2.65; In 1.55 2.05 -1.47; O -0.99 2.21 1.82; In -1.00 -2.70 1.10; O -2.64 -1.37 1.10; O -2.43 -1.55 -1.74; Zn -1.70 2.92 -0.08; O 0.11 3.37 -0.64; O 2.60 -1.38 1.88", "imaginary_wavenumber_cm⁻¹": 1136}, "end": {"hydrogen_is": "a hydroxyl", "hydrogen": [{"nearest_O_Å": 0.971, "next_O_Å": 2.38, "between_those_O_Å": 3.25, "nearest_O's_metals": "Zn at 2.10 Å (4 O), Zn at 2.13 Å (4 O), In at 2.15 Å (5 O)", "Bader_charge_e": 0.57}]}, "end_over_the_start_eV": {"r²SCAN": 0.8, "HSE06": 0.83, "DD-PBE0": 0.84, "HISS": 0.9, "HSE06, relaxed": 0.84}, "barrier_eV": {"r²SCAN": 1.32, "HSE06": 1.41, "DD-PBE0": 1.43, "HISS": 1.63, "HSE06, relaxed": 1.45}, "barrier's_range_across_methods": {"eV": 0.31, "percent_of_their_mean": 22}, "zero-point_change_eV": -0.17, "rates": {"100 °C": {"prefactor_THz": 3400.0, "log10_of_the_rate_per_second": {"r²SCAN": -2.3, "HSE06": -3.5, "DD-PBE0": -3.8, "HISS": -6.5, "HSE06, relaxed": -4.0}, "range_in_decades": 4.2, "H's_rate_over_D's": 6.0}, "250 °C": {"prefactor_THz": 650.0, "log10_of_the_rate_per_second": {"r²SCAN": 2.1, "HSE06": 1.2, "DD-PBE0": 1.0, "HISS": -0.9, "HSE06, relaxed": 0.9}, "range_in_decades": 3.0, "H's_rate_over_D's": 3.3}, "400 °C": {"prefactor_THz": 300.0, "log10_of_the_rate_per_second": {"r²SCAN": 4.6, "HSE06": 3.9, "DD-PBE0": 3.8, "HISS": 2.3, "HSE06, relaxed": 3.6}, "range_in_decades": 2.3, "H's_rate_over_D's": 2.5}}}]}, {"charge": "−1", "start": {"hydrogen_is": "H on metal", "hydrogen": [{"nearest_O_Å": 2.473, "its_metals": "In at 1.90 Å (5 O), In at 1.95 Å (5 O)", "Bader_charge_e": -0.44}]}, "search": "22 relaxations at neighbouring places, 13 NEBs and 17 saddles", "ionising": "It can give electrons to the conduction band, as it becomes a hydroxyl. In r²SCAN the lowest such way found has its top 1.09 eV over the start. That is only an upper bound, and has no rate, since the band lies well over its true edge at this k-point.", "hops": [{"hop": "from H on metal to a hydroxyl", "saddles_on_the_way": 1, "H_moves_Å": [1.76], "film's_change": {"furthest_move": "O by 0.43 Å", "bonds_broken": "1 In–O"}, "saddle": {"its_unstable_mode_moves_most": "H", "hydrogen": [{"nearest_O_Å": 1.532, "its_metals": "In at 1.84 Å (4 O), In at 2.20 Å (5 O)", "Bader_charge_e": -0.13}], "atoms_within_3.5_Å_of_the_moving_H_xyz": "H 0.00 0.00 0.00; O 0.22 0.61 1.39; In -0.55 -1.76 0.04; In -1.11 0.51 -1.83; O -0.40 2.27 -0.78; O -2.32 -1.14 -1.31; Zn -1.45 1.24 2.20; In 1.64 -0.56 2.41; In 0.85 2.70 1.00; O -2.80 0.68 0.93; O 0.69 -2.39 1.82; Zn 2.30 -1.73 -1.19; Zn 1.51 2.07 -1.84; O 3.05 -0.96 0.55; O 2.39 -0.03 -2.24; O 0.75 -3.06 -0.92; O 2.53 2.35 -0.19; O -0.38 -1.26 -3.23", "imaginary_wavenumber_cm⁻¹": 1094}, "end": {"hydrogen_is": "a hydroxyl", "hydrogen": [{"nearest_O_Å": 0.978, "next_O_Å": 2.24, "between_those_O_Å": 2.76, "nearest_O's_metals": "Zn at 2.05 Å (4 O), In at 2.19 Å (6 O), In at 2.29 Å (6 O)", "Bader_charge_e": 0.52}], "trapped_electrons": {"of_the_highest_filled_level": "In with 4 O has 19% (and gains 0.70 e), In with 5 O has 7% (and gains 0.18 e)", "closest_of_those_metals": "In–In at 2.89 Å, against 3.27 in the perfect film"}}, "end_over_the_start_eV": {"r²SCAN": -0.04, "HSE06": -0.1, "DD-PBE0": -0.07, "HISS": 0.09, "HSE06, relaxed": -0.12}, "barrier_eV": {"r²SCAN": 0.89, "HSE06": 0.93, "DD-PBE0": 0.95, "HISS": 1.13, "HSE06, relaxed": 0.92}, "barrier's_range_across_methods": {"eV": 0.24, "percent_of_their_mean": 25}, "zero-point_change_eV": -0.09, "rates": {"100 °C": {"prefactor_THz": 360.0, "log10_of_the_rate_per_second": {"HSE06": 2.0, "DD-PBE0": 1.7, "HISS": -0.7, "HSE06, relaxed": 2.2}, "range_in_decades": 2.9, "H's_rate_over_D's": 2.9}, "250 °C": {"prefactor_THz": 150.0, "log10_of_the_rate_per_second": {"HSE06": 5.2, "DD-PBE0": 5.0, "HISS": 3.3, "HSE06, relaxed": 5.4}, "range_in_decades": 2.1, "H's_rate_over_D's": 2.0}, "400 °C": {"prefactor_THz": 110.0, "log10_of_the_rate_per_second": {"HSE06": 7.1, "DD-PBE0": 6.9, "HISS": 5.6, "HSE06, relaxed": 7.2}, "range_in_decades": 1.6, "H's_rate_over_D's": 1.7}}, "notes": ["At the saddle, in r²SCAN, the highest filled level lies over the conduction edge or within 0.3 eV of it, so in a larger cell the band may take its electrons.", "At the end, in r²SCAN, the highest filled level lies over the conduction edge or within 0.3 eV of it, so in a larger cell the band may take its electrons."]}, {"hop": "H moves among the metals", "saddles_on_the_way": 1, "H_moves_Å": [2.92], "film's_change": {"furthest_move": "O by 0.57 Å", "move_over_0.5_Å": "1 O", "bonds_made": "1 Zn–O"}, "saddle": {"its_unstable_mode_moves_most": "H", "hydrogen": [{"nearest_O_Å": 2.156, "its_metals": "Zn at 1.66 Å (4 O), Zn at 1.74 Å (3 O), In at 2.30 Å (5 O)", "Bader_charge_e": -0.44}], "atoms_within_3.5_Å_of_the_moving_H_xyz": "H 0.00 0.00 0.00; Zn 1.35 0.02 0.96; Zn -0.76 -1.53 -0.33; O -1.63 0.79 -1.17; In 0.25 1.43 -1.79; O -0.25 -1.66 1.62; O 1.51 1.85 -0.12; O 2.35 -1.49 0.33; In -1.34 -0.14 2.49; O -0.05 -2.46 -1.88; O -2.90 0.53 1.11; In -2.16 2.29 0.28; O 1.52 0.18 -2.95; O -2.60 -2.16 -0.33", "imaginary_wavenumber_cm⁻¹": 256}, "end": {"hydrogen_is": "H on metal", "hydrogen": [{"nearest_O_Å": 2.449, "its_metals": "Zn at 1.73 Å (4 O), Zn at 1.92 Å (4 O), In at 2.03 Å (5 O)", "Bader_charge_e": -0.45}]}, "end_over_the_start_eV": {"r²SCAN": 0.9, "HSE06": 0.98, "DD-PBE0": 1.0, "HISS": 1.15, "HSE06, relaxed": 0.98}, "barrier_eV": {"r²SCAN": 1.28, "HSE06": 1.33, "DD-PBE0": 1.35, "HISS": 1.47, "HSE06, relaxed": 1.33}, "barrier's_range_across_methods": {"eV": 0.2, "percent_of_their_mean": 15}, "zero-point_change_eV": -0.04, "rates": {"100 °C": {"prefactor_THz": 93.0, "log10_of_the_rate_per_second": {"r²SCAN": -3.3, "HSE06": -4.0, "DD-PBE0": -4.2, "HISS": -5.9, "HSE06, relaxed": -4.1}, "range_in_decades": 2.7, "H's_rate_over_D's": 1.2}, "250 °C": {"prefactor_THz": 88.0, "log10_of_the_rate_per_second": {"r²SCAN": 1.7, "HSE06": 1.1, "DD-PBE0": 1.0, "HISS": -0.3, "HSE06, relaxed": 1.1}, "range_in_decades": 1.9, "H's_rate_over_D's": 1.2}, "400 °C": {"prefactor_THz": 87.0, "log10_of_the_rate_per_second": {"r²SCAN": 4.4, "HSE06": 4.0, "DD-PBE0": 3.8, "HISS": 2.9, "HSE06, relaxed": 3.9}, "range_in_decades": 1.5, "H's_rate_over_D's": 1.2}}}]}], "note_on_the_runs": "A run of rough relaxations has up to four, with the time of all and the steps of the longest.", "run_times": ["rough r²SCAN relaxations of a search, in our DFT code, 10 runs (169 atoms): 244 to 590 s each on 8 vCPUs (AMD EPYC).", "rough r²SCAN bands, with their saddles and descents, in our DFT code, 43 runs (169 atoms): 162 to 1,975 s each on 8 vCPUs (AMD EPYC, Intel Xeon).", "a rough r²SCAN saddle and its descents, in our DFT code (169 atoms): 564 s on 4 vCPUs (AMD EPYC 9755).", "r²SCAN saddle search and single point, in our DFT code, 7 runs (169 atoms): 225 to 402 s each on 8 vCPUs (AMD EPYC, AMD EPYC 9755).", "single points in HSE06, DD-PBE0, HISS, with the search for lower states, in our DFT code, 3 runs (169 atoms): 39 to 61 s each on one H100.", "HSE06 saddle search and single point, in our DFT code (169 atoms): 31 s on one H100.", "r²SCAN relaxation and single point, in our DFT code, 6 runs (169 atoms): 196 to 342 s each on 8 vCPUs (AMD EPYC, AMD EPYC 9755).", "HSE06 relaxation and single point, in our DFT code (169 atoms): 24 s on one H100.", "the whole cell's rough r²SCAN force constants, by finite differences, in our DFT code, 7 runs (169 atoms): 170 to 244 s each on one H200.", "the whole cell's rough r²SCAN force constants, by finite differences, in our DFT code, 3 runs (169 atoms): 178 to 206 s each on one H100.", "single points in HSE06, DD-PBE0, HISS, with the search for lower states, in our DFT code, 9 runs (169 atoms): 37 to 123 s each on one H200.", "HSE06 saddle search and single point, in our DFT code, 5 runs (169 atoms): 34 to 64 s each on one H200.", "HSE06 relaxation and single point, in our DFT code, 5 runs (169 atoms): 22 to 34 s each on one H200.", "single points in r²SCAN, HSE06, DD-PBE0, HISS, with the search for lower states, in our DFT code, 4 runs (169 atoms): 44 to 61 s each on one H100."]}